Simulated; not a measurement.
{"formula": "Mg2SeS", "space_group": "P-4m2", "property": "Seebeck coefficient against doping and temperature", "of": {"carriers": "electrons"}, "method": {"name": "Boltzmann equation at a constant relaxation time, on r²SCAN's bands with spin–orbit coupling", "program": "The DFT code and BoltzTraP2 26.3.1", "known_error": "In our only tests with gaps over 1 eV in r²SCAN, on three oxides and TiCoSb, whose gaps reach 2.2 eV, it fell short of all 14 measured coefficients, typically by a third."}, "notes": ["BoltzTraP2 interpolated the bands from 276 k-points that symmetry leaves distinct, and misses further points near the edges by about 1 meV.", "Each mass is that of one parabolic band with as many electrons and the same conductivity or Seebeck coefficient.", "The values without an axis are for grains of all orientations side by side.", "While one sign of carrier conducts, the coefficient depends on how the relaxation time changes with energy, and not on its length. The second set of values has scattering in proportion to the density of states, which in doped crystals missed measurements by more, nearly always falling short, and sometimes had the wrong sign.", "Doping only moves the Fermi level in the static crystal's bands, which is crude at 10²¹ per cm³. Phonon drag and polarons are left out, and whether the crystal can be so doped or so heated isn't calculated.", "The remaining notes are on the crystal's structure and ground state.", "The gap in r²SCAN is typically 20 to 30% too narrow, by our tests."], "caution": "Some of these results are doubtful; see the notes after them.", "structure": {"cell": {"a": 4.106, "c": 5.797}, "sites": [["Mg", "2g", 0, 0.5, 0.2627], ["Se", "1a", 0, 0, 0], ["S", "1c", 0.5, 0.5, 0.5]], "relaxed_in": "r²SCAN", "starting_structure": "a calculated one from the Materials Project"}, "values": {"net_doping_per_cm3": [1e+18, 1e+19, 1e+20, 1e+21], "seebeck_coefficient_microvolt_per_K": {"300 K": [-329, -148, -44, null], "600 K": [-422, -231, -92, null], "900 K": [-486, -293, -138, null]}, "seebeck_coefficient_with_scattering_by_density_of_states_microvolt_per_K": {"300 K": [-279, -109, -10, null], "600 K": [-366, -178, -31, null], "900 K": [-417, -223, -58, null]}, "seebeck_coefficient_by_axis_microvolt_per_K": {"a": {"300 K": [-329, -148, -43, null], "600 K": [-422, -231, -91, null], "900 K": [-485, -292, -136, null]}, "c": {"300 K": [-329, -148, -44, null], "600 K": [-422, -231, -94, null], "900 K": [-487, -294, -140, null]}}, "conductivity_over_relaxation_time_1e18_per_ohm_m_s": {"300 K": [0.099, 0.97, 8.5, null], "600 K": [0.094, 0.93, 8.3, null], "900 K": [0.089, 0.88, 8.0, null]}, "conductivity_over_relaxation_time_by_axis_1e18_per_ohm_m_s": {"a": {"300 K": [0.097, 0.95, 8.3, null], "600 K": [0.092, 0.9, 8.0, null], "900 K": [0.086, 0.85, 7.7, null]}, "c": {"300 K": [0.1, 1.0, 8.9, null], "600 K": [0.099, 0.97, 8.7, null], "900 K": [0.094, 0.93, 8.5, null]}}, "fermi_level_above_the_conduction_band_bottom_eV": {"300 K": [-0.03, 0.05, 0.26, null], "600 K": [-0.12, 0.01, 0.24, null], "900 K": [-0.24, -0.05, 0.21, null]}, "conductivity_mass_in_electron_masses": {"300 K": [0.28, 0.29, 0.33, null], "600 K": [0.3, 0.3, 0.34, null], "900 K": [0.32, 0.32, 0.35, null]}, "seebeck_mass_in_electron_masses": {"300 K": [0.28, 0.28, 0.32, null], "600 K": [0.29, 0.29, 0.35, null], "900 K": [0.31, 0.32, 0.39, null]}, "highest_power_factor_over_relaxation_time_1e10_W_per_m_K2_s": {"300 K": 2.6, "600 K": 9.7, "900 K": 21}, "doping_at_that_power_factor_per_cm3": {"300 K": 3e+20, "600 K": 4e+20, "900 K": 5e+20}, "seebeck_coefficient_at_that_power_factor_microvolt_per_K": {"300 K": -35, "600 K": -57, "900 K": -83}, "with_a_coefficient_of_at_least_100_microvolt_per_K": {"highest_power_factor_over_relaxation_time_1e10_W_per_m_K2_s": {"300 K": 2.1, "600 K": 6.7, "900 K": 19}, "doping_at_that_power_factor_per_cm3": {"300 K": 1e+19, "600 K": 8e+19, "900 K": 3e+20}, "seebeck_coefficient_at_that_power_factor_microvolt_per_K": {"300 K": -130, "600 K": -100, "900 K": -101}}, "gap_of_these_bands_eV": 3.38}, "ground_state": {"method": "r²SCAN", "program": "dft", "energy_above_hull_meV_per_atom": 26, "magnetic_order": "none"}, "notes_on_the_results": {"notes": ["The bands have a gap of 3.38 eV, against a gap of 3.47 eV without spin–orbit coupling.", "Within 0.3 eV of their bottom, the conduction bands have minima at Γ (one valley).", "A null Seebeck coefficient at one doping is where the Fermi level would lie over 0.5 eV beyond the gap, which wasn't calculated.", "The highest power factor is sought among the dopings of 10¹⁷ to 10²¹ per cm³ that give the coefficient the carriers' own sign, and leave the Fermi level within 0.5 eV of the gap. At 600 and 900 K it is still rising at one of those limits. At 300, 600 and 900 K its coefficient is under 100 μV/K in size, so the carriers' own conduction of heat would leave a poor thermoelectric."]}, "run_times": {"this_property": ["r²SCAN+SOC single point with band energies (4 atoms, 96 k-points, bands at 50 k-points): 12 s on 4 vCPUs (AMD EPYC).", "r²SCAN+SOC single point with band energies, 2 runs (4 atoms, 96 k-points): 8 s (bands at 136 k-points) and 8 s (bands at 118 k-points) on 16 vCPUs (AMD EPYC).", "BoltzTraP2, band interpolation and Boltzmann transport (4 atoms, 12 bands, 276 irreducible k-points): 11 s on 4 vCPUs (AMD EPYC).", "BoltzTraP2, band interpolation and search for valleys (4 atoms, 12 bands, 276 irreducible k-points): 5 s on 4 vCPUs (AMD EPYC).", "Together these used 6.1 vCPU-minutes."]}}